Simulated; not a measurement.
{"formula": "AgAuTe4", "space_group": "P2/c", "property": "relaxed structure and ground state", "method": {"name": "r²SCAN+rVV10", "program": "dft", "spin_orbit_shift_from": {"band gap": "r²SCAN+rVV10+SOC", "formation energy": "r²SCAN+rVV10+SOC"}, "in_general": "The crystal is relaxed with density functional theory in a plane-wave PAW code, using r²SCAN+rVV10, with spin. That is r²SCAN, a meta-GGA functional, with the nonlocal rVV10 term for dispersion forces. DFT starts from a learned potential's guess (PET-MAD or PET-OMat) where that lies near the starting structure, and from the starting structure too where the guess goes far. A few collinear magnetic orders are tried wherever a moment survives, and the relaxation keeps the starting symmetry unless such an order lowers it. All this is at 0 K, for perfectly ordered crystals, without zero-point energy, spin–orbit coupling or a Hubbard U."}, "values": {"volume_Å3_per_atom": 28.36, "density_g_per_cm3": 7.95, "formation_energy_eV_per_atom": -0.077, "cohesive_energy_eV_per_atom": 2.91, "band_gap_eV": 0.0, "formation_energy_with_spin_orbit_eV_per_atom": -0.075, "band_gap_with_spin_orbit_eV": 0.0, "magnetic_order": "none"}, "structure": {"cell": {"a": 8.928, "b": 4.51, "c": 10.204, "beta": 124.06}, "sites": [["Ag", "2e", 0, 0.0196, 0.25], ["Au", "2b", 0.5, 0.5, 0], ["Te", "4g", 0.2036, 0.4686, 0.2046], ["Te", "4g", 0.3071, 0.0992, 0.0453]], "relaxed_in": "r²SCAN+rVV10", "starting_structure": "a measured one from the Crystallography Open Database", "before_relaxation": {"space_group": "P2/c", "cell": {"a": 8.864, "b": 4.478, "c": 10.178, "beta": 124.44}, "sites": [["Ag", "2e", 0, 0.0182, 0.25], ["Au", "2b", 0.5, 0.5, 0], ["Te", "4g", 0.2014, 0.4722, 0.2011], ["Te", "4g", 0.3089, 0.0955, 0.0455]]}}, "measured": ["Measured at an unlisted temperature: a = 8.864 Å, b = 4.478 Å, c = 10.178 Å and β = 124.44° (TMPM. Tschermaks Mineralogische und Petrographische Mitteilungen 33, 203, 1984; COD 1509207). The relaxed volume is 2.2% larger. In the measured cell, the relaxed fractional coordinates put every atom within 0.04 Å of its measured place."], "notes_on_the_results": {"notes": ["Relaxed AgAuTe₄: space group P2/c, 12 atoms in the primitive cell, 28.36 Å³ per atom, 7.95 g/cm³", "Neighbours: Ag has 6 Te (2 at 2.76, 2 at 2.93 and 2 at 3.26 Å) [AgTe₆ octahedron, uneven bonds, angles 73 to 107°]. Au has 6 Te (2 at 2.68, 2 at 2.71 and 2 at 3.37 Å) [AuTe₄ square, angles 85 to 95°]. Te1 has 1 Au at 2.68 Å, 1 Te at 2.82 Å and 2 Ag at 2.93 and 3.26 Å. Te2 has 2 Au at 2.71 and 3.37 Å, 1 Ag at 2.76 Å and 1 Te at 2.82 Å.", "Formation energy: −0.077 eV per atom, from fcc Ag (space group Fm-3m), fcc Au (space group Fm-3m) and trigonal Te (space group P3_121).", "Magnetism: no moments. No lower state came from starting with parallel spins.", "Band gap (r²SCAN+rVV10): none, as the valence and conduction bands overlap, by at least 0.21 eV. The density of states at the Fermi level, averaged over about 0.1 eV, is 0.04 per eV per atom.", "Band gap in r²SCAN+rVV10, with spin–orbit coupling: none, as the valence and conduction bands overlap by at least 0.16 eV. Without it there is none, as they overlap by at least 0.21 eV. The two overlaps come from different k-points, so a change in them needn't all be the coupling's. The coupling hardly changes the density of states at the Fermi level.", "In r²SCAN+rVV10 the coupling raises the formation energy by 0.002 eV per atom, to −0.075."]}, "run_times": {"this_calculation": ["r²SCAN+rVV10 single point (12 atoms, 32 k-points, spin-polarised): 15 s on 4 vCPUs (AMD EPYC).", "r²SCAN+rVV10 single point, 4 runs (12 atoms): from 4 s (100 k-points, light settings) to 33 s (270 k-points) on 16 vCPUs, summing to 70 s.", "r²SCAN+rVV10 relaxation (12 atoms, 112 k-points, 7 steps): 37 s on 16 vCPUs (Intel Xeon).", "r²SCAN+rVV10 single point with band energies, 3 runs (12 atoms, 144 k-points): from 8 s (bands at 22 k-points) to 29 s (bands at 17 k-points) on 16 vCPUs, summing to 59 s.", "r²SCAN+rVV10 single point with density of states (12 atoms, 60 k-points, 480-point k-mesh for the density of states): 37 s on 16 vCPUs (AMD EPYC).", "r²SCAN+rVV10+SOC single point with density of states (12 atoms, 60 k-points, 480-point k-mesh for the density of states): 7.8 min on 16 vCPUs (AMD EPYC).", "r²SCAN+rVV10+SOC single point with band energies (12 atoms, 60 k-points, bands at 15 k-points): 23 s on 16 vCPUs (AMD EPYC).", "Together these used 3.1 vCPU-hours."]}}